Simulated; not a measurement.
{"series": "A free film of a compound in the phase monoclinic (P2₁/c) with (010) faces, 6 layers of cations thick, at its crystal's own lattice, with 2 × (O replaced by 2 F) on each face of the cell", "what_changes": "the compound", "about": "These values are gathered from the members' own records, and the series may have further members that aren't given here. A pair of members is compared in the methods that have both. The methods disagree on it if two put it in opposite orders, each by more than any stated margin, and it's otherwise too close to tell if one is within that margin. Signs are counted likewise. A percentage is null where the mean size is within the margin. Agreement between methods doesn't show that they're right.", "quantities": [{"quantity": "the mean surface energy of its two faces, against free HF and H2O at 0 K, in J/m²", "methods_and_checks": ["Single points, in VASP unless another code is named, on r²SCAN+rVV10 structures that the learned potential PET-MAD searched, at 0 K with static nuclei. One-shot HSE06 is HSE06's energy and levels on r²SCAN+rVV10's orbitals, without self-consistency. It hasn't been checked against measurements. A search with twice the effort, from another seed, found a lower form, by over 0.02 J/m², in 3 of 34 films with an ending or moved ions that keep their phase. The largest gain was 0.09 J/m², or 8% of their mean surface energy. The records give the forms so found, but a film with no such start may have missed as much."], "members": [{"member": "HfO2", "r²SCAN+rVV10": -1.054, "r²SCAN": -1.2, "PBEsol": -1.001, "LDA": -1.124, "one-shot HSE06": -1.058, "HSE06": -1.062}, {"member": "ZrO2", "r²SCAN+rVV10": -1.077, "r²SCAN": -1.211, "PBEsol": -1.025, "LDA": -1.141, "one-shot HSE06": -1.088, "HSE06": -1.094}, {"member": "Hf0.5Zr0.5O2", "r²SCAN+rVV10": -1.071, "r²SCAN": -1.203, "PBEsol": -0.991, "LDA": -1.133, "one-shot HSE06": -1.053, "HSE06": -1.059}], "agreement": {"margin": 0.02, "all methods": {"on_each_member's_sign": {"agree": 3, "disagree": 0}, "on_each_pair's_order": {"agree": 0, "disagree": 0, "too_close_to_tell": 3}}, "r²SCAN against r²SCAN+rVV10": {"on_each_member's_sign": {"agree": 3, "disagree": 0}, "on_each_pair's_order": {"agree": 0, "disagree": 0, "too_close_to_tell": 3}, "mean_difference": -0.137, "mean_absolute_difference_as_percent_of_the_mean_size": 12.9, "mean_absolute_difference_in_changes_between_members_as_percent_of_their_mean_size": null}, "PBEsol against r²SCAN+rVV10": {"on_each_member's_sign": {"agree": 3, "disagree": 0}, "on_each_pair's_order": {"agree": 1, "disagree": 0, "too_close_to_tell": 2}, "mean_difference": 0.0617, "mean_absolute_difference_as_percent_of_the_mean_size": 5.8, "mean_absolute_difference_in_changes_between_members_as_percent_of_their_mean_size": null}, "LDA against r²SCAN+rVV10": {"on_each_member's_sign": {"agree": 3, "disagree": 0}, "on_each_pair's_order": {"agree": 0, "disagree": 0, "too_close_to_tell": 3}, "mean_difference": -0.0653, "mean_absolute_difference_as_percent_of_the_mean_size": 6.1, "mean_absolute_difference_in_changes_between_members_as_percent_of_their_mean_size": null}, "one-shot HSE06 against r²SCAN+rVV10": {"on_each_member's_sign": {"agree": 3, "disagree": 0}, "on_each_pair's_order": {"agree": 1, "disagree": 0, "too_close_to_tell": 2}, "mean_difference": 0.001, "mean_absolute_difference_as_percent_of_the_mean_size": 1.0, "mean_absolute_difference_in_changes_between_members_as_percent_of_their_mean_size": null}, "HSE06 against r²SCAN+rVV10": {"on_each_member's_sign": {"agree": 3, "disagree": 0}, "on_each_pair's_order": {"agree": 1, "disagree": 0, "too_close_to_tell": 2}, "mean_difference": -0.00433, "mean_absolute_difference_as_percent_of_the_mean_size": 1.2, "mean_absolute_difference_in_changes_between_members_as_percent_of_their_mean_size": null}}}, {"quantity": "the film's energy over the compound's usual crystal, against free HF and H2O at 0 K, in meV per cation", "methods_and_checks": ["Single points, in VASP unless another code is named, on r²SCAN+rVV10 structures that the learned potential PET-MAD searched, at 0 K with static nuclei. One-shot HSE06 is HSE06's energy and levels on r²SCAN+rVV10's orbitals, without self-consistency. It hasn't been checked against measurements. A search with twice the effort, from another seed, found a lower form, by over 0.02 J/m², in 3 of 34 films with an ending or moved ions that keep their phase. The largest gain was 0.09 J/m², or 8% of their mean surface energy. The records give the forms so found, but a film with no such start may have missed as much."], "members": [{"member": "HfO2", "r²SCAN+rVV10": -288.9, "r²SCAN": -328.8, "PBEsol": -274.3, "LDA": -308.1, "one-shot HSE06": -289.9, "HSE06": -291.1}, {"member": "ZrO2", "r²SCAN+rVV10": -300.3, "r²SCAN": -337.6, "PBEsol": -285.7, "LDA": -318.1, "one-shot HSE06": -303.2, "HSE06": -305.1}, {"member": "Hf0.5Zr0.5O2", "r²SCAN+rVV10": -295.9, "r²SCAN": -332.3, "PBEsol": -273.7, "LDA": -313.0, "one-shot HSE06": -291.0, "HSE06": -292.5}], "agreement": {"margin": 3.0, "all methods": {"on_each_member's_sign": {"agree": 3, "disagree": 0}, "on_each_pair's_order": {"agree": 2, "disagree": 0, "too_close_to_tell": 1}}, "r²SCAN against r²SCAN+rVV10": {"on_each_member's_sign": {"agree": 3, "disagree": 0}, "on_each_pair's_order": {"agree": 3, "disagree": 0}, "mean_difference": -37.9, "mean_absolute_difference_as_percent_of_the_mean_size": 12.8, "mean_absolute_difference_in_changes_between_members_as_percent_of_their_mean_size": 30.7}, "PBEsol against r²SCAN+rVV10": {"on_each_member's_sign": {"agree": 3, "disagree": 0}, "on_each_pair's_order": {"agree": 2, "disagree": 0, "too_close_to_tell": 1}, "mean_difference": 17.1, "mean_absolute_difference_as_percent_of_the_mean_size": 5.8, "mean_absolute_difference_in_changes_between_members_as_percent_of_their_mean_size": 66.7}, "LDA against r²SCAN+rVV10": {"on_each_member's_sign": {"agree": 3, "disagree": 0}, "on_each_pair's_order": {"agree": 3, "disagree": 0}, "mean_difference": -18.0, "mean_absolute_difference_as_percent_of_the_mean_size": 6.1, "mean_absolute_difference_in_changes_between_members_as_percent_of_their_mean_size": 18.4}, "one-shot HSE06 against r²SCAN+rVV10": {"on_each_member's_sign": {"agree": 3, "disagree": 0}, "on_each_pair's_order": {"agree": 2, "disagree": 0, "too_close_to_tell": 1}, "mean_difference": 0.333, "mean_absolute_difference_as_percent_of_the_mean_size": 1.0, "mean_absolute_difference_in_changes_between_members_as_percent_of_their_mean_size": 68.4}, "HSE06 against r²SCAN+rVV10": {"on_each_member's_sign": {"agree": 3, "disagree": 0}, "on_each_pair's_order": {"agree": 2, "disagree": 0, "too_close_to_tell": 1}, "mean_difference": -1.2, "mean_absolute_difference_as_percent_of_the_mean_size": 1.2, "mean_absolute_difference_in_changes_between_members_as_percent_of_their_mean_size": 71.9}}}, {"quantity": "the film's gap, in eV", "methods_and_checks": ["Single points, in VASP unless another code is named, on r²SCAN+rVV10 structures that the learned potential PET-MAD searched, at 0 K with static nuclei. One-shot HSE06 is HSE06's energy and levels on r²SCAN+rVV10's orbitals, without self-consistency. The crystals' ionisation energies in HSE06, one-shot or self-consistent, against 9 from photoemission on oxides and GaN: 7% off on average (our mark is 10%), and 3 are too large in size; the changes between them are 71% off (mark 50%), and 24 of 27 go the right way. This missed our marks. A search with twice the effort, from another seed, found a lower form, by over 0.02 J/m², in 3 of 34 films with an ending or moved ions that keep their phase. The largest gain was 0.09 J/m², or 8% of their mean surface energy. The records give the forms so found, but a film with no such start may have missed as much. One-shot gaps are wider than self-consistent ones by 10% in TiO2, 32% in CeO2, and within 5% of them in our other compounds that had both."], "members": [{"member": "HfO2", "r²SCAN+rVV10": 4.74, "one-shot HSE06": 5.95, "HSE06": 5.85}, {"member": "ZrO2", "r²SCAN+rVV10": 4.32, "one-shot HSE06": 5.49, "HSE06": 5.4}, {"member": "Hf0.5Zr0.5O2", "r²SCAN+rVV10": 4.42, "one-shot HSE06": 5.62, "HSE06": 5.53}], "agreement": {"margin": 0.05, "all methods": {"on_each_member's_sign": {"agree": 3, "disagree": 0}, "on_each_pair's_order": {"agree": 3, "disagree": 0}}, "one-shot HSE06 against r²SCAN+rVV10": {"on_each_member's_sign": {"agree": 3, "disagree": 0}, "on_each_pair's_order": {"agree": 3, "disagree": 0}, "mean_difference": 1.19, "mean_absolute_difference_as_percent_of_the_mean_size": 26.6, "mean_absolute_difference_in_changes_between_members_as_percent_of_their_mean_size": 9.5}, "HSE06 against r²SCAN+rVV10": {"on_each_member's_sign": {"agree": 3, "disagree": 0}, "on_each_pair's_order": {"agree": 3, "disagree": 0}, "mean_difference": 1.1, "mean_absolute_difference_as_percent_of_the_mean_size": 24.5, "mean_absolute_difference_in_changes_between_members_as_percent_of_their_mean_size": 7.1}}}, {"quantity": "the crystal's ionisation energy through the film's faces, as their mean, in eV", "methods_and_checks": ["Single points, in VASP unless another code is named, on r²SCAN+rVV10 structures that the learned potential PET-MAD searched, at 0 K with static nuclei. One-shot HSE06 is HSE06's energy and levels on r²SCAN+rVV10's orbitals, without self-consistency. The crystals' ionisation energies in HSE06, one-shot or self-consistent, against 9 from photoemission on oxides and GaN: 7% off on average (our mark is 10%), and 3 are too large in size; the changes between them are 71% off (mark 50%), and 24 of 27 go the right way. This missed our marks. A search with twice the effort, from another seed, found a lower form, by over 0.02 J/m², in 3 of 34 films with an ending or moved ions that keep their phase. The largest gain was 0.09 J/m², or 8% of their mean surface energy. The records give the forms so found, but a film with no such start may have missed as much. One-shot gaps are wider than self-consistent ones by 10% in TiO2, 32% in CeO2, and within 5% of them in our other compounds that had both."], "members": [{"member": "HfO2", "r²SCAN+rVV10": 9.09, "one-shot HSE06": 9.83, "HSE06": 9.93}, {"member": "ZrO2", "r²SCAN+rVV10": 9.04, "one-shot HSE06": 9.77, "HSE06": 9.87}, {"member": "Hf0.5Zr0.5O2", "r²SCAN+rVV10": 8.63, "one-shot HSE06": 9.36, "HSE06": 9.44}], "agreement": {"margin": 0.05, "all methods": {"on_each_member's_sign": {"agree": 3, "disagree": 0}, "on_each_pair's_order": {"agree": 2, "disagree": 0, "too_close_to_tell": 1}}, "one-shot HSE06 against r²SCAN+rVV10": {"on_each_member's_sign": {"agree": 3, "disagree": 0}, "on_each_pair's_order": {"agree": 2, "disagree": 0, "too_close_to_tell": 1}, "mean_difference": 0.733, "mean_absolute_difference_as_percent_of_the_mean_size": 8.2, "mean_absolute_difference_in_changes_between_members_as_percent_of_their_mean_size": 2.2}, "HSE06 against r²SCAN+rVV10": {"on_each_member's_sign": {"agree": 3, "disagree": 0}, "on_each_pair's_order": {"agree": 2, "disagree": 0, "too_close_to_tell": 1}, "mean_difference": 0.827, "mean_absolute_difference_as_percent_of_the_mean_size": 9.3, "mean_absolute_difference_in_changes_between_members_as_percent_of_their_mean_size": 6.5}}}, {"quantity": "the energy of the change from the bare film, against free HF and H2O at 0 K, in eV for each (O replaced by 2 F)", "methods_and_checks": ["Single points, in VASP unless another code is named, on r²SCAN+rVV10 structures that the learned potential PET-MAD searched, at 0 K with static nuclei. One-shot HSE06 is HSE06's energy and levels on r²SCAN+rVV10's orbitals, without self-consistency. It hasn't been checked against measurements. A search with twice the effort, from another seed, found a lower form, by over 0.02 J/m², in 3 of 34 films with an ending or moved ions that keep their phase. The largest gain was 0.09 J/m², or 8% of their mean surface energy. The records give the forms so found, but a film with no such start may have missed as much."], "members": [{"member": "HfO2", "r²SCAN+rVV10": -2.343, "r²SCAN": -2.272, "PBEsol": -2.038, "LDA": -2.349, "one-shot HSE06": -2.048, "HSE06": -2.05}, {"member": "ZrO2", "r²SCAN+rVV10": -2.241, "r²SCAN": -2.173, "PBEsol": -1.97, "LDA": -2.276, "one-shot HSE06": -1.993, "HSE06": -1.999}, {"member": "Hf0.5Zr0.5O2", "r²SCAN+rVV10": -2.287, "r²SCAN": -2.211, "PBEsol": -1.978, "LDA": -2.305, "one-shot HSE06": -1.997, "HSE06": -2.001}], "agreement": {"margin": 0.03, "all methods": {"on_each_member's_sign": {"agree": 3, "disagree": 0}, "on_each_pair's_order": {"agree": 2, "disagree": 0, "too_close_to_tell": 1}}, "r²SCAN against r²SCAN+rVV10": {"on_each_member's_sign": {"agree": 3, "disagree": 0}, "on_each_pair's_order": {"agree": 3, "disagree": 0}, "mean_difference": 0.0717, "mean_absolute_difference_as_percent_of_the_mean_size": 3.1, "mean_absolute_difference_in_changes_between_members_as_percent_of_their_mean_size": 7.8}, "PBEsol against r²SCAN+rVV10": {"on_each_member's_sign": {"agree": 3, "disagree": 0}, "on_each_pair's_order": {"agree": 2, "disagree": 0, "too_close_to_tell": 1}, "mean_difference": 0.295, "mean_absolute_difference_as_percent_of_the_mean_size": 12.9, "mean_absolute_difference_in_changes_between_members_as_percent_of_their_mean_size": 37.3}, "LDA against r²SCAN+rVV10": {"on_each_member's_sign": {"agree": 3, "disagree": 0}, "on_each_pair's_order": {"agree": 2, "disagree": 0, "too_close_to_tell": 1}, "mean_difference": -0.0197, "mean_absolute_difference_as_percent_of_the_mean_size": 0.9, "mean_absolute_difference_in_changes_between_members_as_percent_of_their_mean_size": 28.4}, "one-shot HSE06 against r²SCAN+rVV10": {"on_each_member's_sign": {"agree": 3, "disagree": 0}, "on_each_pair's_order": {"agree": 2, "disagree": 0, "too_close_to_tell": 1}, "mean_difference": 0.278, "mean_absolute_difference_as_percent_of_the_mean_size": 12.1, "mean_absolute_difference_in_changes_between_members_as_percent_of_their_mean_size": 46.1}, "HSE06 against r²SCAN+rVV10": {"on_each_member's_sign": {"agree": 3, "disagree": 0}, "on_each_pair's_order": {"agree": 2, "disagree": 0, "too_close_to_tell": 1}, "mean_difference": 0.274, "mean_absolute_difference_as_percent_of_the_mean_size": 11.9, "mean_absolute_difference_in_changes_between_members_as_percent_of_their_mean_size": 50.0}}}, {"quantity": "the mean surface stress, in N/m", "methods_and_checks": ["Single points, in VASP unless another code is named, on r²SCAN+rVV10 structures that the learned potential PET-MAD searched, at 0 K with static nuclei. One-shot HSE06 is HSE06's energy and levels on r²SCAN+rVV10's orbitals, without self-consistency. It hasn't been checked against measurements. A search with twice the effort, from another seed, found a lower form, by over 0.02 J/m², in 3 of 34 films with an ending or moved ions that keep their phase. The largest gain was 0.09 J/m², or 8% of their mean surface energy. The records give the forms so found, but a film with no such start may have missed as much."], "members": [{"member": "HfO2", "r²SCAN+rVV10": -0.35}, {"member": "ZrO2", "r²SCAN+rVV10": -0.34}, {"member": "Hf0.5Zr0.5O2", "r²SCAN+rVV10": 0.0}]}]}